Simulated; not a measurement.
{"formula": "Gd4Po3S4", "space_group": "C2/m", "property": "refractive index and optical absorption", "method": {"name": "r²SCAN+rVV10 by independent particles, moved to HSE06's gap, without excitons, local fields, phonons or spin–orbit coupling", "program": "dft", "known_error": "We have no test on magnets, and in our tests on 54 other crystals with direct gaps over 1.2 eV, it missed the refractive index measured below the gap by 3% on average."}, "notes": ["Spin–orbit coupling, which is left out, narrows the band gap by an estimated 0.27 eV, and may move the onsets by as much.", "The onsets share the error of HSE06's gap. We have no test against measurement on compounds of Po or At, and in our tests on 56 of Tl, Pb or Bi, HSE06 without spin–orbit coupling missed the measured gap by 0.5 eV on average, and was usually too wide.", "Coordinates of k are in the reciprocal axes of the conventional cell.", "The remaining notes are on the crystal's structure and ground state.", "Nearly all the compounds of Po from which the hull is built are copies of like elements' compounds, so a missing competing phase is likelier than usual.", "Without spin–orbit coupling, the gap in r²SCAN+rVV10 of a compound of Pb, Bi or Po can be far wider than the real one, as it is in PbTe and Bi₂Te₃.", "With spin–orbit coupling a gap in r²SCAN+rVV10 is usually too narrow, so it needn't be nearer the real one than the gap without.", "r²SCAN+rVV10 can choose the wrong magnetic order, or give one to a crystal that really has none."], "caution": "The crystal's structure or ground state is in some doubt; see the notes after the results.", "structure": {"cell": {"a": 6.798, "b": 14.157, "c": 6.778, "beta": 101.98}, "sites": [["Gd", "8j", 0.2376, 0.3379, 0.7435], ["Po", "2a", 0, 0, 0], ["Po", "4i", 0.3591, 0, 0.643], ["S", "4g", 0, 0.2786, 0], ["S", "4h", 0, 0.2136, 0.5]], "relaxed_in": "r²SCAN+rVV10", "starting_structure": "a guess, made by putting other elements into another crystal's structure, with its cell estimated from like compounds, by learned potentials and a fit to DFT's volumes"}, "values": {"refractive_index_at_long_wavelengths": 3.02, "electronic_permittivity": 9.18, "refractive_index_at_589_nm": 3.63, "refractive_index_at_589_nm_by_polarisation": {"along b": 3.16, "at 42° from a": 3.26, "at 30° from c": 4.43}, "birefringence_at_long_wavelengths": 0.677, "birefringence_at_589_nm": 1.261, "abbe_number": null, "onset_of_direct_absorption_at_1_per_μm_eV": 1.66, "onset_above_band_gap_eV": 0.01, "onset_of_direct_absorption_at_10_per_μm_eV": 1.84, "direct_absorption_at_589_nm_per_μm": 21, "efficiency_of_an_ideal_solar_cell_0.5_μm_thick_by_direct_absorption_percent": 29.2}, "ground_state": {"method": "r²SCAN+rVV10", "program": "dft", "energy_above_hull_meV_per_atom": 0, "magnetic_order": "antiferromagnetic"}, "notes_on_the_results": {"notes": ["Every transition is moved up by 0.30 eV, which makes the least direct gap 1.66 eV, as in HSE06. That is also its band gap, to within 0.02 eV.", "The transition across r²SCAN+rVV10's least direct gap, at the zone-boundary point k = (0, 0, 0.5), is allowed: its Kane energy 2|p|²/m is 2.91 eV, as a mean over polarisations.", "Some polarisation reaches 1 per μm at 1.66 eV, and at 2.33 eV all of them do, a spread of 0.67 eV. The first polarisation lies at 32° from c and the last at 51° from c, 83° apart.", "Up to 9 eV, the mean ε₂, smoothed by 0.1 eV, has peaks of 7.3 at 2.1 eV and 10 at 4.3 eV.", "Light of 589 nm lies above the direct gap, so the index there is the real part of a complex one, which we haven't tested and which can change fast with the wavelength. The mean index doesn't rise from 656 nm to 486, where it is 3.79 and 3.47, so it has no Abbe number.", "The mean indices, the absorption, its onsets and the efficiency are from n and k averaged over the three principal polarisations, whose permittivities are the eigenvalues of the complex tensor. The electronic permittivity is the mean of those eigenvalues in the static limit, and so needn't be the mean index squared. At 589 nm the three polarisations have indices of 3.16, 3.26 and 4.46, and coefficients 4πk/λ of 0.10, 0.61 and 63 per μm. The principal polarisations aren't all linear here, so their indices differ from those of linear ones, which give the birefringence. The onsets that are given for single polarisations are for linear ones, which needn't be these. Where the polarisations differ much, a real film or powder can be far from their mean, depending on its grains' size and orientation.", "Sunlight (AM1.5G) offers 24.0 mA/cm² above the band gap of 1.65 eV, of which a film 500 nm thick on a mirror, with no reflection at its front, absorbs 23.4. With only the radiative loss of a perfect absorber with that gap, a film's efficiency would be 29.2%.", "In a magnet one shift for all transitions is crude, and those within an ion's own shell, which colour many such crystals, are missing. If p, d or f levels of Po form a band edge, spin–orbit coupling mixes them, which can shrink the spread between polarisations. r²SCAN+rVV10 misplaces the f levels of Gd, so the transitions from or to them are unreliable.", "The remaining notes are on the crystal's structure and ground state.", "In rougher runs, whose k-points may differ, another magnetic order lies only 1.3 meV per Gd above the one that is given, and has a gap in r²SCAN+rVV10 that is about 0.6 eV narrower."]}, "run_times": {"this_property": ["HSE06 single point with band energies (11 atoms, 3×3×3 k-mesh, bands at 10 k-points, spin-polarised): 1.8 min on 16 vCPUs (Intel Xeon).", "PBEsol+U single point (11 atoms, 12 k-points, spin-polarised): 9 s on 4 vCPUs (AMD EPYC).", "HSE06 single point (11 atoms, 3×3×3 k-mesh, spin-polarised): 79 s on 16 vCPUs (Intel Xeon).", "r²SCAN+rVV10 single point with independent-particle optics, 2 runs (11 atoms, 135 k-points, spin-polarised): 90 s (1 k-point for the optics, 66 empty bands) and 27 min (105 empty bands, k·p interpolation between the k-points) on 16 vCPUs.", "Together these used 8.5 vCPU-hours."]}}